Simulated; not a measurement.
{"formula": "YScO3", "space_group": "P6_3/mmc", "property": "surface energy and band edges", "of": {"face": "(1 0 -1 2)", "termination": "half a plane of O, with ScO at 0.91 Å beneath it as cut"}, "method": {"name": "r²SCAN on a slab, with HSE06 for the band edges that are marked so", "program": "dft", "known_error": "In our tests on ten faces, ionisation energies were on average 0.4 eV off in HSE06 and 0.8 in r²SCAN, and up to 1.1 and 1.7 too low (MgO), and seven faces' affinities 0.3 and 0.4 eV off on average, and up to 0.9 and 1.2; the surface energy is untested."}, "notes": ["The band edges are the crystal's own, and leave out the face's states in the gap.", "The cut leaves half of one plane on each side, and a face that ends in a whole plane can have very different values.", "The cut breaks 8.2 Sc–O (2.06 Å) and 8.2 Y–O (2.29 Å) bonds per nm², for the two new faces together.", "The slab is bare and stoichiometric. A learned potential (PET-OMat) chose its cut and starting positions, from which r²SCAN relaxed it, with its middle held. A reconstruction may have been missed.", "The remaining notes are on the crystal's structure and ground state.", "The gap in r²SCAN is typically 20 to 30% too narrow, by our tests."], "caution": "Some of these results are doubtful; see the notes after them.", "values": {"surface_energy_J_per_m2": 1.45, "ionisation_energy_eV": 6.29, "electron_affinity_eV": 2.56, "ionisation_energy_hse06_eV": 6.97, "electron_affinity_hse06_eV": 2.06, "gap_at_face_eV": 3.4, "filled_surface_states_above_valence_top_eV": 0.33, "tensile_surface_stress_averaged_over_directions_N_per_m": 2.7, "outer_atoms_move_out_from_slab_middle_A": {"O": {"least": -0.84, "greatest": -0.42}}}, "structure": {"cell": {"a": 3.566, "c": 12.27}, "sites": [["Y", "2a", 0, 0, 0], ["Sc", "2c", "1/3", "2/3", 0.25], ["O", "2b", 0, 0, 0.25], ["O", "4f", "1/3", "2/3", 0.0825]], "relaxed_in": "r²SCAN", "starting_structure": "a calculated one from the Materials Project", "slab": {"atoms": 60, "thickness_A": 16.5, "surface_cell": {"a": 3.57, "b": 13.74, "gamma": 90.0}}}, "ground_state": {"method": "r²SCAN", "program": "dft", "energy_above_hull_meV_per_atom": 37, "magnetic_order": "none"}, "notes_on_the_results": {"notes": ["Relaxing moves O atoms by up to 1.7 Å, so the values are of a face that has rearranged, and may no longer end as it was cut.", "The remaining notes are on the crystal's structure and ground state.", "Another structure of this formula, one from the Materials Project in space group Pnma, lies 21 meV per atom below the crystal."]}, "run_times": {"this_property": ["The learned potential PET-OMat, first guess at the structure, which DFT may not use (10 atoms): 12 s on 4 vCPUs (Intel Xeon).", "The learned potential PET-OMat, screening and relaxations of candidate slabs, 3 runs (at most 128 atoms): from 81 s (1 face) to 6.2 min (13 faces) on 16 vCPUs (AMD EPYC), summing to 9.3 min.", "r²SCAN relaxation in a fixed cell, 6 runs (cell with vacuum): from 20 s (40 atoms, 10 k-points, 5 steps) to 72 s (120 atoms, 6 k-points, 6 steps) on 16 vCPUs (AMD EPYC), summing to 3.9 min.", "r²SCAN single point, 6 runs: from 10 s (10 atoms, 96 k-points) to 49 s (40 atoms, 12 k-points, cell with vacuum) on 4 vCPUs (AMD EPYC), summing to 2.2 min.", "r²SCAN single point, 6 runs (cell with vacuum): from 17 s (80 atoms, 2 k-points) to 46 s (120 atoms, 6 k-points) on 16 vCPUs (AMD EPYC), summing to 2.7 min.", "r²SCAN single point with band energies, 3 runs (cell with vacuum): from 40 s (60 atoms, 12 k-points, bands at 23 k-points) to 1.9 min (120 atoms, 6 k-points, bands at 17 k-points) on 16 vCPUs (AMD EPYC), summing to 3.5 min.", "r²SCAN single point with band energies, 2 runs (10 atoms, bands at 1 k-point): 5 s (54 k-points) and 6 s (72 k-points) on 4 vCPUs (AMD EPYC).", "HSE06 single point with band energies (10 atoms, 54 k-points, bands at 1 k-point): 10 s on 16 vCPUs (AMD EPYC).", "HSE06 single point, 3 runs (cell with vacuum): from 37 s (40 atoms, 4 k-points) to 77 s (80 atoms, 2 k-points) on 16 vCPUs (AMD EPYC), summing to 2.5 min.", "Together these used 6.1 vCPU-hours.", "These runs were for 3 cuts of its faces together."]}}